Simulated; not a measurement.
{"formula": "K4Mo2O6S2·3H2O", "space_group": "C2/c", "property": "surface energy and band edges", "of": {"face": "(1 0 -1)", "termination": "K, with S at 0.48 Å beneath it as cut"}, "method": {"name": "r²SCAN on a slab, with HSE06 for the band edges that are marked so", "program": "dft", "known_error": "In our tests on ten faces, ionisation energies were on average 0.4 eV off in HSE06 and 0.8 in r²SCAN, and up to 1.1 and 1.7 too low (MgO), and seven faces' affinities 0.3 and 0.4 eV off on average, and up to 0.9 and 1.2; the surface energy is untested."}, "notes": ["The band edges are the crystal's own, and leave out the face's states in the gap.", "The cut parts a slightly buckled plane of atoms, and a face that ends in the whole plane can have very different values.", "The cut breaks 9.8 K–O (2.71 to 2.79 Å) and 2.5 K–S (3.28 Å) bonds per nm², besides 2.5 H···S (2.29 Å) hydrogen bonds, for the two new faces together.", "The slab is bare and stoichiometric. A learned potential (PET-OMat) chose its cut and starting positions, from which r²SCAN relaxed it, with its middle held. A reconstruction may have been missed.", "The remaining notes are on the crystal's structure and ground state.", "In a wide-gap oxide of Ti, V, Nb, Ta, Mo or W, the gap in r²SCAN is typically 0 to 15% below the measured edge of absorption, by our tests."], "caution": "Some of these results are doubtful; see the notes after them.", "structure": {"cell": {"a": 9.867, "b": 8.356, "c": 18.492, "beta": 99.34}, "sites": [["K", "8f", 0.0677, 0.1944, 0.0611], ["K", "8f", 0.2067, 0.0134, 0.7861], ["Mo", "8f", 0.0757, 0.3842, 0.8794], ["O", "4e", 0, 0.2097, 0.25], ["O", "8f", 0.0201, 0.4425, 0.1493], ["O", "8f", 0.1627, 0.4097, 0.9693], ["O", "8f", 0.1949, 0.1148, 0.4286], ["O", "8f", 0.1993, 0.3431, 0.8241], ["H", "8f", 0.0042, 0.2844, 0.2096], ["H", "8f", 0.2378, 0.304, 0.5789], ["H", "8f", 0.2455, 0.0446, 0.4659], ["S", "8f", 0.0647, 0.1728, 0.6235]], "relaxed_in": "r²SCAN", "starting_structure": "a calculated one from the Materials Project", "slab": {"atoms": 230, "thickness_A": 23.1, "surface_cell": {"a": 8.36, "b": 19.5, "gamma": 90.0}}}, "values": {"surface_energy_J_per_m2": 0.21, "ionisation_energy_eV": 5.75, "electron_affinity_eV": 2.17, "ionisation_energy_hse06_eV": 6.24, "electron_affinity_hse06_eV": 1.85, "gap_at_face_eV": 3.39, "filled_surface_states_above_valence_top_eV": 0.2, "tensile_surface_stress_averaged_over_directions_N_per_m": 0.2, "outer_atoms_move_out_from_slab_middle_A": {"K": -0.69}}, "ground_state": {"method": "r²SCAN", "program": "dft", "energy_above_hull_meV_per_atom": 0, "magnetic_order": "none"}, "notes_on_the_results": {"notes": ["Relaxing moves H atoms by up to 1.7 Å, so the values are of a face that has rearranged, and may no longer end as it was cut.", "Another cut of this face gives 0.3 J/m²."]}, "run_times": {"this_property": ["The learned potential PET-OMat, first guess at the structure, which DFT may not use (46 atoms): 11 s on 4 vCPUs (Intel Xeon).", "The learned potential PET-OMat, screening and relaxations of candidate slabs, 4 runs: from 2.7 min (at most 128 atoms, 1 face) to 32 min (at most 200 atoms, 11 faces) on 16 vCPUs (AMD EPYC), summing to 57 min.", "r²SCAN relaxation in a fixed cell, 8 runs (cell with vacuum): from 33 s (92 atoms, 9 k-points, 5 steps) to 4.8 min (230 atoms, 2 k-points, 14 steps) on 16 vCPUs, summing to 12 min.", "r²SCAN single point, 14 runs: from 12 s (46 atoms, 36 k-points) to 3.8 min (230 atoms, 6 k-points, cell with vacuum) on 16 vCPUs, summing to 15 min.", "r²SCAN single point (46 atoms, 4 k-points, cell with vacuum): 23 s on 4 vCPUs (AMD EPYC).", "r²SCAN single point with band energies, 5 runs: from 10 s (46 atoms, 15 k-points, bands at 1 k-point) to 6.0 min (230 atoms, 6 k-points, bands at 11 k-points, cell with vacuum) on 16 vCPUs, summing to 13 min.", "r²SCAN single point with band energies (46 atoms, 9 k-points, bands at 1 k-point): 17 s on 4 vCPUs (AMD EPYC).", "HSE06 single point with band energies (46 atoms, 9 k-points, bands at 3 k-points): 21 s on 16 vCPUs (AMD EPYC).", "HSE06 single point, 4 runs (cell with vacuum): from 28 s (46 atoms, 4 k-points) to 3.5 min (138 atoms, 2 k-points) on 16 vCPUs (AMD EPYC), summing to 7.9 min.", "Together these used 28 vCPU-hours.", "These runs were for 4 cuts of its faces together."]}}